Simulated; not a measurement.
{"formula": "SrZn6Ga4", "space_group": "P-6m2", "property": "relaxed structure and formation energy", "method": {"name": "r²SCAN", "program": "dft", "known_error": "On alloys and other crystals with few anions or none in our tests, it missed measured formation enthalpies by 0.05 eV per atom and volumes by 1.5% on average. Its competing phases and elements may have used any of our builds. Put on one zero, their energies agreed within 0.13 meV per atom in nine of ten, but about one magnetic run in fifty ended in another state."}, "notes": ["A learned potential took the relaxation's first steps, and DFT finished it. No distortion of lower symmetry was looked for, except any that an order of spins or orbitals brings, so the crystal may be unstable against one.", "The hull is built from a list of measured and predicted phases of these elements, in the same method. Most of those were relaxed by a learned potential and then loosely by DFT, which in a few left the potential's cell as it was.", "The states at the Fermi level are averaged over about 0.1 eV.", "A label such as Zn1 counts that element's sites, in the structure's order.", "The formation energy is relative to fcc Sr (ferromagnetic in r²SCAN, unlike the real metal; the moments lower that metal by about 8 meV per Sr atom), hcp Zn and α-Ga.", "Our list of phases has no other structure of this formula, so none was compared."], "structure": {"cell": {"a": 7.32, "c": 4.178}, "sites": [["Sr", "1a", 0, 0, 0], ["Zn", "3j", 0.536, 0.464, 0], ["Zn", "3k", 0.2053, 0.7947, 0.5], ["Ga", "1c", "1/3", "2/3", 0], ["Ga", "3k", 0.7973, 0.2027, 0.5]], "relaxed_in": "r²SCAN", "before_relaxation": {"source": "a calculated one from the Alexandria database", "space_group": "P-6m2", "cell": {"a": 7.473, "c": 4.185}, "sites": [["Sr", "1a", 0, 0, 0], ["Zn", "3j", 0.5355, 0.4645, 0], ["Zn", "3k", 0.2033, 0.7967, 0.5], ["Ga", "1c", "1/3", "2/3", 0], ["Ga", "3k", 0.7983, 0.2017, 0.5]]}}, "values": {"formation_energy_eV_per_atom": -0.147, "energy_above_hull_meV_per_atom": 97, "cohesive_energy_eV_per_atom": 2.15, "band_gap_eV": 0.0, "states_at_fermi_level_per_eV_per_atom": 0.22, "unenhanced_sommerfeld_coefficient_mJ_per_K2_per_mol_of_atoms": 0.52, "density_g_per_cm3": 6.5, "volume_Å3_per_atom": 17.62, "magnetic_order": "none", "dimensions_of_bonding": 3, "is_polar": false, "nearest_neighbours_Å": {"Zn–Ga": 2.57, "Sr–Ga": 3.31}, "neighbours": {"Sr": "6 Ga at 3.31 Å and 12 Zn (6 at 3.34 and 6 at 3.69 Å)", "Zn1": "5 Ga (1 at 2.57 and 4 at 2.67 Å), 6 Zn (2 at 2.87 and 4 at 3.07 Å) and 2 Sr at 3.69 Å", "Zn2": "4 Ga (2 at 2.59 and 2 at 2.65 Å), 6 Zn (2 at 2.81 and 4 at 3.07 Å) and 2 Sr at 3.34 Å", "Ga1": "9 Zn (3 at 2.57 and 6 at 2.65 Å)", "Ga2": "6 Zn (2 at 2.59 and 4 at 2.67 Å), 2 Ga at 2.87 Å and 2 Sr at 3.31 Å"}, "lowest_mixture_of_other_formulas": [{"formula": "Sr4Zn51", "space_group": "R-3", "share_of_atoms": 0.588, "formation_energy_eV_per_atom": -0.219, "structure_is_from": "the Materials Project"}, {"formula": "SrGa4", "space_group": "I4/mmm", "share_of_atoms": 0.241, "formation_energy_eV_per_atom": -0.479, "structure_is_from": "the Materials Project"}, {"formula": "Ga", "share_of_atoms": 0.171}], "energy_above_that_mixture_meV_per_atom": 97}, "notes_on_the_results": {"notes": ["No lower state came from starting with parallel spins."]}, "run_times": {"relaxation_and_ground_state": ["The learned potential PET-MAD, first guess at the structure, which DFT may not use (11 atoms): 8 s on 4 vCPUs (Intel Xeon).", "r²SCAN single point, 5 runs (11 atoms): from 10 s (225 k-points, light settings) to 22 s (588 k-points) on 4 vCPUs (AMD EPYC), summing to 85 s.", "r²SCAN relaxation (11 atoms, 225 k-points, 6 steps): 22 s on 4 vCPUs (AMD EPYC).", "r²SCAN single point with band energies (11 atoms, 270 k-points, bands at 120 k-points): 14 s on 16 vCPUs (AMD EPYC).", "Together these used 11 vCPU-minutes."]}}